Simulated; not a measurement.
{"title": "Ligand's removal by adsorbed hydrogen, on bare W(110): first CH₄ dissociates at a bond to H; and in this step the two parts join again and leave", "sort": "ligand's removal by adsorbed hydrogen", "process": "Steps of this sort occur in the reducing step of a metal's deposition. These molecules and this surface are one of many combinations that were calculated for comparison, and need not be a working process.", "equation": "Me* + H* → CH₄", "notation": "A star marks what is bound to the surface.", "surface": "bare W(110), carrying the product of CH₄ → Me* + H*", "molecules": ["CH₄, methane"], "series": [{"series": "on several surfaces: first CH₄ dissociates at a bond to H; and in this step the two parts join again and leave", "what_changes": "the surface", "here": "bare W(110)"}, {"series": "on bare W(110): first HL dissociates at a bond to H; and in this step the two parts join again and leave", "what_changes": "the ligand L", "here": "Me"}], "method": {"slab": "The slab was cut from the bulk crystal, with 4 atomic layers. The lowest 2 are held at the bulk's places. The cell has r²SCAN+rVV10's own lattice constants. For this record DFT relaxed all but the 32 held atoms of the slab's 69 (W₆₄CH₄), in a periodic cell of 10.95 by 10.95 Å at 109° (1.13 nm²) that is 25 Å high.", "dft": "Plane-wave PAW DFT in our DFT code, with a cutoff of 510 eV (around which the plane waves fade out), a 3×3 mesh of k-points centred on Γ, Gaussian smearing of 0.2 eV and a dipole correction. Each gas is one molecule in a box, at the same cutoff. Structures were converged on r²SCAN+rVV10's own forces, to 0.03 eV/Å unless a doubt says otherwise, by our optimiser, in which a learned potential only chooses the next point. Each energy is then a single point with a search for lower electronic states, magnetic ones included. The values in rev-vdW-DF2 and RPBE are such single points on r²SCAN+rVV10's structures, and not those methods' own minima or saddles. RPBE has no dispersion term, so can put a state that dispersion binds, as it does a large adsorbed molecule, far too high.", "search": "Paths were searched with the potential PET-MAD (PET-MAD-S 1.6, learned from r²SCAN without spin), with D3(BJ) added. From 1 choice of reacting atoms it relaxed 191 poses with the bonds half made, tried to climb from 3 of them to saddles, and drove the bonds from 20 other starts, and found 20 paths, repeats included. A second learned potential made 118 further searches for saddles. 7 of the lowest paths were then tried in DFT. The record gives one that runs downhill from the gas if there is one, and otherwise the lowest, preferring those without side reactions. Each saddle has a negative curvature in DFT, and was followed down on both sides. A lower path, or another reaction altogether, may exist.", "zero_point_terms": "They are harmonic, from the vibrations of 10 atoms at and around the reacting bonds, with all the others held. Each is for r²SCAN+rVV10's own states, and needn't suit a method whose value is between others.", "warnings": "The optimiser's points go through the program's interface for dynamics, which can warn of a trajectory's energy whenever the search jumps to an unrelated structure. A real change of electronic state at a given structure shows against its single point, and is then listed as a doubt."}, "known_errors": ["Too few measurements were found to check this sort of step. Against the barrier to H₂'s desorption from Cu(111), derived from experiments, r²SCAN+rVV10 was 0.10 eV too high (11% of its size). On the same structures the error was 0.01 eV (1%) in rev-vdW-DF2, 0.01 eV (1%) in RPBE.", "In 97 random steps of this kind, searched with one potential, a second search with twice the tries found a path more than 0.1 eV lower, or one with no barrier, in 16, where barriers averaged 0.9 eV. Three slower ones hadn't ended, and neither search can find a mechanism that wasn't among its routes.", "On our structures, mostly of non-metals, VASP's single points repeated 133 of r²SCAN+rVV10's barriers to 0.008 eV on average (1% of their mean size), and 159 reaction energies to 0.012 eV (1%). A finer k-mesh moved such values by under 0.01 eV on average (under 1%), and by 0.17 eV at most.", "Energies are electronic ones, extrapolated to no smearing, with no zero-point, thermal or entropy terms and no spin–orbit coupling. They hold for this slab and coverage, and the slab's size wasn't varied for this case."], "reacting_bonds": {"site_and_mechanism": "from neighbouring sites", "bonds_to_form": ["H66–C65"], "bonds_free_to_break_or_stay": ["H66–W51", "H66–W52", "H66–W63", "C65–W52", "C65–W53", "C65–W56"]}, "outcome": "Two saddles were found on the path.", "values": [{"quantity": "barrier", "definition": "The energy of saddle 2 less that of intermediate 1. It's the path's largest rise from a minimum to a later saddle.", "eV": {"r²SCAN+rVV10": 1.8, "rev-vdW-DF2": 1.56, "RPBE": 1.38}, "agreement": "The slab's 2 methods with dispersion span 0.24 eV, or 13% of r²SCAN+rVV10's value.", "zero_point_term_to_add_eV": {"r²SCAN+rVV10": 0.0}}, {"quantity": "reverse barrier", "definition": "The energy of saddle 1 less that of intermediate 1. It's the largest such rise on the way back from the path's end. In RPBE, another of the path's saddles or minima gives a larger value, which is the one given.", "eV": {"r²SCAN+rVV10": 0.88, "rev-vdW-DF2": 0.74, "RPBE": 0.95}, "agreement": "The slab's 2 methods with dispersion span 0.14 eV, or 16% of r²SCAN+rVV10's value.", "zero_point_term_to_add_eV": {"r²SCAN+rVV10": 0.0}}, {"quantity": "reaction energy", "definition": "The energy of the products apart less that of the surface before the step. It's negative where the step releases energy. The surface after was relaxed from this path's end, and may not be in its lowest form.", "eV": {"r²SCAN+rVV10": 1.27, "rev-vdW-DF2": 0.96, "RPBE": 0.3}, "agreement": "The slab's 2 methods with dispersion agree on the sign, and span 0.31 eV, or 24% of r²SCAN+rVV10's value. RPBE, without dispersion, has the same sign as r²SCAN+rVV10.", "zero_point_term_to_add_eV": {"r²SCAN+rVV10": 0.11}}, {"quantity": "reaction energy before anything leaves", "definition": "The energy of the path's end less that of the surface before the step.", "eV": {"r²SCAN+rVV10": 1.11, "rev-vdW-DF2": 0.84, "RPBE": 0.41}, "agreement": "The slab's 2 methods with dispersion agree on the sign, and span 0.27 eV, or 24% of r²SCAN+rVV10's value. RPBE, without dispersion, has the same sign as r²SCAN+rVV10.", "zero_point_term_to_add_eV": {"r²SCAN+rVV10": 0.13}}, {"quantity": "desorption energy of what leaves", "definition": "The energy of the products apart less that of the path's end. It includes the surface's relaxation afterwards, and no barrier to it was searched for.", "eV": {"r²SCAN+rVV10": 0.15, "rev-vdW-DF2": 0.11, "RPBE": -0.11}, "agreement": "The slab's 2 methods with dispersion agree on the sign, and span 0.04 eV, or 27% of r²SCAN+rVV10's value. RPBE, without dispersion, has the opposite sign to r²SCAN+rVV10.", "zero_point_term_to_add_eV": {"r²SCAN+rVV10": -0.01}}], "rate_constants": {"about": "log₁₀ of rates in s⁻¹ over one saddle at one site, by harmonic transition-state theory. Each takes its method's energies, and r²SCAN+rVV10's quantum vibrations of the atoms that the zero-point terms cover, with those under 50 cm⁻¹ raised to that. The spread is that of the methods with dispersion. It isn't the whole error, since tunnelling, other paths, anharmonic motion and the other atoms' entropy are left out. None is given where a barrier is too low for the theory, or from a molecule that the method binds by under 3kT. They haven't been checked against measurements, and aren't rates of growth or etching.", "tables": [{"of": "From intermediate 1 over saddle 2.", "rates": [{"celsius": 100, "log10_per_second": {"r²SCAN+rVV10": -10.4, "rev-vdW-DF2": -7.2, "RPBE": -4.8}, "spread_in_decades": 3.2}, {"celsius": 200, "log10_per_second": {"r²SCAN+rVV10": -5.1, "rev-vdW-DF2": -2.6, "RPBE": -0.6}, "spread_in_decades": 2.5}, {"celsius": 300, "log10_per_second": {"r²SCAN+rVV10": -1.6, "rev-vdW-DF2": 0.5, "RPBE": 2.0}, "spread_in_decades": 2.1}, {"celsius": 400, "log10_per_second": {"r²SCAN+rVV10": 0.8, "rev-vdW-DF2": 2.6, "RPBE": 3.9}, "spread_in_decades": 1.8}]}, {"of": "Backwards from intermediate 1 over saddle 1. The molecule can desorb instead, so this doesn't rank gases by how readily they react. In RPBE another saddle or minimum gives a larger rise, so there the step is probably slower.", "rates": [{"celsius": 100, "log10_per_second": {"r²SCAN+rVV10": 1.6, "rev-vdW-DF2": 3.6, "RPBE": 5.9}, "spread_in_decades": 2.0}, {"celsius": 200, "log10_per_second": {"r²SCAN+rVV10": 4.3, "rev-vdW-DF2": 5.8, "RPBE": 7.6}, "spread_in_decades": 1.5}, {"celsius": 300, "log10_per_second": {"r²SCAN+rVV10": 6.0, "rev-vdW-DF2": 7.2, "RPBE": 8.8}, "spread_in_decades": 1.2}, {"celsius": 400, "log10_per_second": {"r²SCAN+rVV10": 7.2, "rev-vdW-DF2": 8.3, "RPBE": 9.6}, "spread_in_decades": 1.1}]}]}, "notes": ["Where two minima follow each other on the path, the saddle between them wasn't located. They can differ in conformation or in bonding.", "A separate search over sites and conformers found no product of this equation alone that lies more than 0.05 eV below this path's."], "states": {"about": "All of these are r²SCAN+rVV10's, unless a key names another method. An atom's number is its place in the cell, and a bonded neighbour is any atom within about 1.3 times the sum of the covalent radii, which at a saddle can be a mere contact. Energies count from the surface before the step, with any arriving gas far away. An imaginary wavenumber is from DFT's curvature along a direction that the optimiser's model gave, so its size is a lower limit. Stiff vibrations are the harmonic ones above 1300 cm⁻¹, of the atoms around the reacting bonds alone. Where a molecule has no bound empty level, its LUMO is a state of its box. A d band's centre is taken from 10 eV below the Fermi level to 5 eV above. The dipole is the whole cell's, and is positive where its positive end is on top.", "in_order": [{"state": "the surface before the step", "is": "a minimum", "energy_eV": 0.0, "lengths_Å": {"H66–C65": 3.23, "H66–W51": 1.92, "H66–W52": 2.03, "H66–W63": 2.05, "C65–W52": 2.43, "C65–W53": 2.41, "C65–W56": 2.28}, "stiff_vibrations_per_cm": [1317, 1325, 2719, 2734, 2843], "bonded_neighbours_Å": {"W51": "H66 1.92, 10 W at 2.67 to 3.16", "W52": "H66 2.03, C65 2.43, 10 W at 2.71 to 3.18", "W53": "C65 2.41, 10 W at 2.69 to 3.18", "W56": "C65 2.28, 10 W at 2.69 to 3.16", "W63": "H66 2.05, 10 W at 2.68 to 3.18", "C65": "H69 1.11, H67 1.12, H68 1.12, W56 2.28, W53 2.41, W52 2.43", "H66": "W51 1.92, W52 2.03, W63 2.05"}, "bader_charges_e": {"W51": 0.13, "W52": 0.26, "W53": 0.13, "W56": 0.21, "W63": 0.08, "C65": -0.6, "H66": -0.5}, "work_function_eV": 4.61, "d_band_centres_from_the_fermi_level_eV": {"W51": -0.37, "W52": -0.5, "W53": -0.35, "W56": -0.33, "W63": -0.35}, "dipole_e_Å": 0.29}, {"state": "the path's start", "is": "a minimum", "energy_eV": 0.0, "lengths_Å": {"H66–C65": 3.23, "H66–W51": 1.92, "H66–W52": 2.03, "H66–W63": 2.04, "C65–W52": 2.43, "C65–W53": 2.41, "C65–W56": 2.28}}, {"state": "saddle 1", "is": "a saddle", "energy_eV": 0.86, "lengths_Å": {"H66–C65": 3.83, "H66–W51": 1.92, "H66–W52": 2.03, "H66–W63": 2.04, "C65–W52": 3.69, "C65–W53": 3.61, "C65–W56": 2.17}, "angles_deg": {"W51–H66–C65": 82, "W52–H66–C65": 71, "W63–H66–C65": 168, "W52–C65–H66": 31, "W53–C65–H66": 83, "W56–C65–H66": 68}, "imaginary_wavenumber_per_cm": 100, "stiff_vibrations_per_cm": [1387, 1397, 2974, 3031, 3064], "bonded_neighbours_Å": {"W51": "H66 1.92, 10 W at 2.66 to 3.19", "W52": "H66 2.03, 10 W at 2.67 to 3.18", "W53": "10 W at 2.66 to 3.18", "W56": "C65 2.17, 10 W at 2.74 to 3.23", "W63": "H66 2.04, 10 W at 2.69 to 3.16", "C65": "H67 1.09, H69 1.10, H68 1.10, W56 2.17", "H66": "W51 1.92, W52 2.03, W63 2.04"}, "bader_charges_e": {"W51": 0.12, "W52": 0.09, "W53": -0.04, "W56": 0.38, "W63": 0.07, "C65": -0.43, "H66": -0.49}, "work_function_eV": 4.85, "dipole_e_Å": 0.14}, {"state": "intermediate 1", "is": "a minimum", "energy_eV": -0.02, "lengths_Å": {"H66–C65": 4.42, "H66–W51": 1.92, "H66–W52": 2.02, "H66–W63": 2.04, "C65–W52": 4.38, "C65–W53": 4.39, "C65–W56": 2.27}, "stiff_vibrations_per_cm": [1310, 1326, 2697, 2716, 2841], "bonded_neighbours_Å": {"W51": "H66 1.92, 10 W at 2.68 to 3.16", "W52": "H66 2.02, 10 W at 2.69 to 3.16", "W53": "10 W at 2.67 to 3.18", "W56": "C65 2.27, 10 W at 2.69 to 3.16", "W63": "H66 2.04, 10 W at 2.68 to 3.16", "C65": "H68 1.11, H69 1.12, H67 1.12, W56 2.27, W60 2.42, W55 2.42", "H66": "W51 1.92, W52 2.02, W63 2.04"}, "bader_charges_e": {"W51": 0.14, "W52": 0.08, "W53": -0.06, "W56": 0.22, "W63": 0.07, "C65": -0.6, "H66": -0.5}, "work_function_eV": 4.62, "dipole_e_Å": 0.28, "other_bonds_since_the_reactants": "W55–C65 and W60–C65 formed"}, {"state": "intermediate 2", "is": "a minimum", "energy_eV": -0.01, "lengths_Å": {"H66–C65": 2.81, "H66–W51": 2.03, "H66–W52": 1.9, "H66–W63": 3.66, "C65–W52": 4.44, "C65–W53": 4.42, "C65–W56": 2.28}, "other_bonds_since_the_reactants": "W55–C65, W56–H66 and W60–C65 formed"}, {"state": "saddle 2", "is": "a saddle", "energy_eV": 1.78, "lengths_Å": {"H66–C65": 1.51, "H66–W51": 2.73, "H66–W52": 2.16, "H66–W63": 4.26, "C65–W52": 3.57, "C65–W53": 3.65, "C65–W56": 2.37}, "angles_deg": {"W51–H66–C65": 139, "W52–H66–C65": 153, "W63–H66–C65": 155, "W52–C65–H66": 16, "W53–C65–H66": 66, "W56–C65–H66": 51}, "imaginary_wavenumber_per_cm": 1117, "stiff_vibrations_per_cm": [1393, 1434, 1718, 3002, 3086, 3125], "bonded_neighbours_Å": {"W51": "10 W at 2.66 to 3.16", "W52": "H66 2.16, 10 W at 2.66 to 3.20", "W53": "10 W at 2.66 to 3.20", "W56": "H66 1.83, C65 2.37, 10 W at 2.74 to 3.20", "W63": "10 W at 2.68 to 3.15", "C65": "H68 1.09, H67 1.09, H69 1.09, W56 2.37", "H66": "W56 1.83, W52 2.16"}, "bader_charges_e": {"W51": -0.02, "W52": 0.04, "W53": -0.05, "W56": 0.3, "W63": -0.06, "C65": -0.3, "H66": -0.16}, "work_function_eV": 4.69, "dipole_e_Å": 0.24}, {"state": "intermediate 3", "is": "a minimum", "energy_eV": 1.11, "lengths_Å": {"H66–C65": 1.1, "H66–W51": 4.02, "H66–W52": 3.48, "H66–W63": 5.59, "C65–W52": 4.57, "C65–W53": 4.45, "C65–W56": 3.41}}, {"state": "the path's end", "is": "a minimum", "energy_eV": 1.11, "lengths_Å": {"H66–C65": 1.09, "H66–W51": 3.96, "H66–W52": 3.87, "H66–W63": 5.18, "C65–W52": 4.53, "C65–W53": 4.9, "C65–W56": 3.67}, "bonded_neighbours_Å": {"W51": "10 W at 2.67 to 3.16", "W52": "10 W at 2.68 to 3.17", "W53": "10 W at 2.68 to 3.17", "W56": "10 W at 2.68 to 3.16", "W63": "10 W at 2.68 to 3.16", "C65": "H66 1.09, H67 1.09, H69 1.09, H68 1.09", "H66": "C65 1.09"}, "bader_charges_e": {"W51": -0.06, "W52": -0.06, "W53": -0.06, "W56": -0.03, "W63": -0.06, "C65": 0.0, "H66": 0.0}, "work_function_eV": 4.84, "dipole_e_Å": 0.15}, {"state": "the surface after the step", "is": "a minimum", "bonded_neighbours_Å": {"W51": "10 W at 2.68 to 3.16", "W52": "10 W at 2.68 to 3.16", "W53": "10 W at 2.68 to 3.16", "W56": "10 W at 2.68 to 3.16", "W63": "10 W at 2.68 to 3.16"}, "bader_charges_e": {"W51": -0.06, "W52": -0.06, "W53": -0.06, "W56": -0.06, "W63": -0.06}, "work_function_eV": 4.99, "dipole_e_Å": 0.06}, {"state": "the leaving gas", "is": "a molecule of CH₄", "lengths_Å": {"H66–C65": 1.09}, "bonded_neighbours_Å": {"C65": "H69 1.09, H67 1.09, H68 1.09, H66 1.09", "H66": "C65 1.09"}, "bader_charges_e": {"C65": 0.02, "H66": -0.01}, "homo_lumo_gap_eV": {"r²SCAN+rVV10": 9.73}}]}, "structures": {"about": "Positions in Å of the reacting groups and the atoms that hold them, with the vacuum along +z. The slab is periodic in its plane, so two bonded atoms may be printed a cell apart. The minima and saddles are r²SCAN+rVV10's.", "the path's start": "W51 5.50 -0.02 12.64; W52 4.55 2.62 12.70; W53 6.36 5.15 12.67; W56 7.33 2.56 12.66; W63 2.73 0.02 12.66; C65 6.11 3.46 14.37; H66 4.22 0.91 13.73; H67 5.14 3.09 14.80; H68 6.19 4.50 14.78; H69 6.90 2.88 14.90", "saddle 1": "W51 5.49 -0.02 12.62; W52 4.54 2.58 12.64; W53 6.39 5.17 12.63; W56 7.31 2.59 12.84; W63 2.72 0.00 12.66; C65 7.37 2.64 15.01; H66 4.22 0.90 13.73; H67 6.75 1.86 15.46; H68 7.01 3.61 15.39; H69 8.39 2.53 15.40", "saddle 2": "W51 5.47 -0.03 12.64; W52 4.55 2.57 12.63; W53 6.38 5.18 12.62; W56 7.28 2.56 12.79; W63 2.73 0.00 12.64; C65 7.08 2.63 15.15; H66 6.07 2.20 14.11; H67 6.43 2.03 15.79; H68 6.98 3.68 15.42; H69 8.11 2.29 15.30", "the path's end": "W51 5.47 0.00 12.64; W52 4.56 2.58 12.64; W53 6.39 5.16 12.64; W56 7.30 2.58 12.65; W63 2.74 0.00 12.64; C65 7.20 1.97 16.27; H66 6.14 1.82 16.09; H67 7.36 2.35 17.27; H68 7.60 2.69 15.55; H69 7.73 1.02 16.15"}, "run_times": ["search for the lowest product with the learned potential PET-MAD and D3(BJ), 2 runs (69 atoms): 113 to 159 s each on 16 vCPUs (AMD EPYC, Intel Xeon).", "first guesses at the step's saddles with the learned potential PET-MAD and D3(BJ), 2 runs (69 atoms): 133 to 174 s each on 16 vCPUs (AMD EPYC, Intel Xeon).", "relaxations with a learned potential, and not DFT, 2 runs (64 to 69 atoms): 7 to 35 s each on one shared H100.", "checks of the proposed structures with the learned potential PET-MAD and D3(BJ), 3 runs (69 atoms): 15 to 49 s each on 8 vCPUs (AMD EPYC, Intel Xeon).", "r²SCAN+rVV10 relaxation in our DFT code, with the learned potential PET-MAD choosing the steps, 9 runs (64 to 69 atoms): 89 to 387 s each on 16 vCPUs (AMD EPYC, Intel Xeon).", "r²SCAN+rVV10 single point in our DFT code, with a search for lower electronic states, 16 runs (64 to 69 atoms): 439 to 1,895 s each on 16 vCPUs (AMD EPYC, AMD EPYC 9755, Intel Xeon, Intel Xeon Platinum 8259CL).", "r²SCAN+rVV10 relaxation of a molecule in our DFT code, with the learned potential PET-MAD choosing the steps, 2 runs (5 atoms): 12 to 16 s each on 8 vCPUs (AMD EPYC).", "r²SCAN+rVV10 single point of a molecule in our DFT code, with a search for lower electronic states, 2 runs (5 atoms): 13 to 38 s each on 8 vCPUs (AMD EPYC, Intel Xeon).", "search for the step's paths with the learned potential PET-MAD and D3(BJ) (69 atoms): 1,286 s on 16 vCPUs (Intel Xeon).", "searches for saddles and their ends with a learned potential, and not DFT, 3 runs (69 atoms): 5 to 143 s each on one shared H100.", "turning groups about their bonds, with no energies: 3 s on 4 vCPUs (Intel Xeon).", "r²SCAN+rVV10 search for saddles and their ends in our DFT code, with the learned potential PET-MAD choosing the steps (69 atoms): 12,969 s on 16 vCPUs (AMD EPYC).", "rev-vdW-DF2 single point of a molecule in our DFT code, with a search for lower electronic states (5 atoms): 12 s on 8 vCPUs (Intel Xeon).", "RPBE single point of a molecule in our DFT code, with a search for lower electronic states (5 atoms): 7 s on 8 vCPUs (Intel Xeon).", "rev-vdW-DF2 single point in our DFT code, with a search for lower electronic states (69 atoms): 770 s on 16 vCPUs (Intel Xeon).", "RPBE single point in our DFT code, with a search for lower electronic states (69 atoms): 410 s on 16 vCPUs (Intel Xeon).", "rev-vdW-DF2 single points on 5 structures in our DFT code, with a search for lower electronic states (69 atoms): 1,748 s on 16 vCPUs (Intel Xeon).", "RPBE single points on 5 structures in our DFT code, with a search for lower electronic states (69 atoms): 3,867 s on 16 vCPUs (Intel Xeon).", "r²SCAN+rVV10 force constants by finite differences in our DFT code, 6 runs (64 to 69 atoms): 1,018 to 1,716 s each on 16 vCPUs (AMD EPYC).", "r²SCAN+rVV10 force constants by finite differences in our DFT code (5 atoms): 72 s on 8 vCPUs (Intel Xeon)."]}